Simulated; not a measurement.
{"formula": "Ba12RhPd5", "space_group": "C2/m", "property": "barrier to an atom's migration", "of": {"atom": "Ba", "mechanism": "vacancy", "path": "the easiest that leads in all three directions"}, "method": {"name": "r²SCAN+rVV10 in a supercell, on paths from nudged elastic bands in the learned potential PET-MAD", "program": "The DFT code, with UPET 0.3.1 and ASE 3.30 for the paths", "known_error": "For vacancies in eight pure metals in our tests, plain r²SCAN missed measured barriers by 0.12 eV on average."}, "notes": ["The barrier is the least energy, above the lowest form of one isolated vacancy, at which the hops that were found join into one network in three directions. The energy to make the vacancy, its binding to other defects, and zero-point motion are left out.", "The supercell has 54 atoms and repeats every 13.6 Å, with the crystal's lattice held. The vacancy is neutral, since the crystal is a metal.", "The potential's own figures come from structures that the learned potential PET-MAD relaxed and DFT didn't. The potential was trained on r²SCAN.", "The limiting hop is that of DFT's path, and needn't be the one that sets the potential's own barrier.", "Within one search, any second potential only recalculates the energies, with no atom moved, and its figures aren't given here.", "An element's sites are numbered in the order in which the structure lists them.", "The search follows a limited number of forms and hops, and can miss a lower path.", "Fixed settings of the search for hops, unless a run says otherwise: BFGS relaxes the defect's forms to 0.015 eV/Å or for 150 steps, whichever comes first. Each hop is first relaxed halfway along, in up to 5 of the roomiest ways past the atoms in between. Only hops that may bear on a barrier, and a few more, get a band, by one of those ways. Another way gets one only if its middle lies below that band's top, so a lower way can be missed. A band starts with 5 to 9 images between its ends, and has springs of 1 eV/Å² and the improved tangent. FIRE moves it to 0.3 eV/Å or for 25 steps, and then, with its top image climbing and looser limits for the others, to 0.04 eV/Å or for 80 steps. A band that passes a resting place is split there. A top image that hasn't settled is then moved on its own, by BFGS. A hop is given up if its ends relax to other places, if over 0.12 eV/Å is left on its top image, or if an atom jumps over 2.2 Å between images. In a larger cell BFGS relaxes each form and saddle to 0.01 eV/Å or for 110 steps, with a saddle kept from moving along its unstable mode, or along its band if none is found. It counts as lost there if its fastest atom's distance to one of its 4 nearest neighbours changes by over 0.3 Å. Any band still running 120 minutes into the search is stopped, and so is any relaxation at 180 minutes.", "Fixed settings of the denser bands in PET-MAD: up to 12 hops that still have no saddle, and may decide the easiest path or the barrier that was asked for, get such bands from two starts, and keep the lower. Those have 7 to 35 images between their ends, whatever number the run has set, and springs of 5 eV/Å². FIRE moves them whole for up to 250 steps, and only then do their top images climb, by BFGS. They are given up 220 minutes into the search, and in this potential the search's other two limits on time are 180 minutes longer than usual.", "Fixed settings of DFT's correction of a hop: it takes up to 10 quasi-Newton steps, which start from the potential's force constants and move no atom over 0.2 Å. They end once the next is predicted to change the energy by under 0.02 eV, or 0.06 after the last that is allowed, and that change is added. A saddle whose first forces reach 0.15 eV/Å (rms) is also tested by a step off it, if any step is left."], "caution": "Some of these results are doubtful; see the notes after them.", "structure": {"cell": {"a": 7.875, "b": 13.652, "c": 15.061, "beta": 99.91}, "sites": [["Ba", "4i", 0.1288, 0, 0.3853], ["Ba", "4i", 0.2854, 0, 0.8872], ["Ba", "8j", 0.1281, 0.3333, 0.3831], ["Ba", "8j", 0.1982, 0.1612, 0.1128], ["Rh", "2a", 0, 0, 0], ["Pd", "2d", 0, 0.5, 0.5], ["Pd", "4g", 0, 0.3333, 0], ["Pd", "4h", 0, 0.1675, 0.5]], "relaxed_in": "r²SCAN+rVV10", "starting_structure": "a calculated one from the Alexandria database"}, "values": {"barrier_in_all_three_directions_eV": 0.85, "hops_calculated_in_DFT": [{"between": "Ba4 and Ba4", "length_Å": 4.2, "direction": "in the ac plane", "saddle_above_the_lowest_form_eV": 0.63}, {"between": "Ba1 and Ba3", "length_Å": 4.32, "saddle_above_the_lowest_form_eV": 0.63}, {"between": "Ba1 and Ba1", "length_Å": 4.3, "direction": "along [1 0 −1]", "saddle_above_the_lowest_form_eV": 0.63}, {"between": "Ba3 and Ba3", "length_Å": 4.35, "direction": "along [1 0 −1]", "saddle_above_the_lowest_form_eV": 0.64}, {"between": "Ba4 and Ba2", "length_Å": 4.2, "saddle_above_the_lowest_form_eV": 0.65}, {"between": "Ba3 and Ba3", "length_Å": 4.35, "saddle_above_the_lowest_form_eV": 0.69}, {"between": "Ba4 and Ba2", "length_Å": 4.4, "direction": "in the ab plane", "saddle_above_the_lowest_form_eV": 0.77}, {"between": "Ba1 and Ba2", "length_Å": 4.78, "direction": "in the ac plane", "saddle_above_the_lowest_form_eV": 0.85}, {"between": "Ba1 and Ba4", "length_Å": 4.77, "saddle_above_the_lowest_form_eV": 0.98}], "energy_above_the_lowest_form_eV": {"Ba1": 0.0, "the form that turned up along a path": 0.03, "Ba3": 0.04}, "neighbours_of_the_moving_atom": {"at_the_limiting_saddle": "3 Pd at 3.11 to 3.21 Å, 9 Ba at 4.19 to 4.88 Å and 1 Rh at 4.25 Å", "nearest_other_atom_there": "Pd at 4.90 Å", "nearest_Pd_when_it_is_on_its_lattice_site": "2 at 3.15 Å"}, "by_the_learned_potential_alone": {"barrier_in_all_three_directions_without_size_correction_eV": null, "energies_along_the_limiting_hop_without_size_correction_eV": [0.17, 0.22, 0.23, 0.06, 0.0, 0.34, 0.6, 0.57, 0.54, 0.61, 0.72, 0.72, 0.38, 0.28], "limiting_hop_bows_by_Å": 0.1}}, "ground_state": {"method": "r²SCAN+rVV10", "program": "dft", "energy_above_hull_meV_per_atom": 6, "magnetic_order": "none"}, "notes_on_the_results": {"notes": ["As the potential relaxes it in this supercell, without DFT, the vacancy can rest in several forms. The lowest turned up only along one of the paths, and is at Ba1 (3 atoms of Pd have moved up to 1.0 Å). Another, which is 0.16 eV higher, is at Ba3. Another, which is 0.17 eV higher, is at Ba1. Another, which is 0.28 eV higher, is at Ba4. Another, which is 0.28 eV higher, is at Ba2.", "The potential's figures are counted from its own lowest form, which it puts 0.17 eV below the one that is lowest in r²SCAN+rVV10.", "For 1 of the other forms, DFT's energy is that of a structure which the potential relaxed and DFT didn't, since DFT's forces on it were already small. Only hops between Ba's own sites were tried, though in an alloy a path through another element's may be lower.", "The barrier isn't corrected for the strain between the defect and its periodic copies, which is often worth 0.1 eV. The potential's correction, from a cell of 324 atoms (23.6 Å), wasn't applied, since the potential misses r²SCAN+rVV10's energy for a form or saddle here by over 0.2 eV. With the larger cell's energies, the potential's own barrier would go from 0.83 to 1.00 eV. No elastic band was run there, and its forms and saddles were only relaxed again, so one of them may have turned into another.", "In the potential, and before any correction for the cell's size, the limiting hop has a resting place on the way, 0.72 eV below the saddle.", "On the potential's vacancy and saddle, r²SCAN+rVV10 found forces of 0.05 eV/Å (rms). Relaxing them in r²SCAN+rVV10 moved atoms by up to 0.12 Å. That took 1 step for the vacancy and 1 step for the saddle.", "Of 36 candidate hops, the potential has a finished band for 9. Those with no finished band include one from Ba4 to Ba4, of 4.40 Å along b, whose roughly relaxed middle lies at 0.91 eV.", "The easiest path, which crosses the crystal along a, takes 0.64 eV, by a calculation that rests partly on structures which only the potential relaxed.", "The potential's own barrier has no value, since the top of a hop that may decide the barrier changes from 0.57 to 0.81 eV between supercells of 54 and 324 atoms. Taken as they stand, its energies give 0.83 eV in this supercell."]}, "run_times": {"this_property": ["The learned potential PET-MAD, relaxations and nudged elastic bands for a vacancy's hops, then single points of the smaller cell in PET-OMat (53 atoms, at least 9 paths, minima and saddles relaxed again with 323 atoms): 8.9 min on 16 vCPUs (AMD EPYC).", "The learned potential PET-MAD, finite-difference Hessian to precondition DFT's steps, 12 runs (53 atoms): 31 to 46 s each on 4 vCPUs, summing to 7.0 min.", "r²SCAN+rVV10 single point, 23 runs (53 atoms, 24 k-points): 64 s to 4.2 min each on 16 vCPUs, summing to 54 min.", "Together these used 17 vCPU-hours."]}}